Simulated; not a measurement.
{"step": "Si–H + HF → Si–F + H₂", "site": "a dangling bond on Si, backed by one Ge, one O and one Si", "place": "0.4 Å into the Si₀.₅Ge₀.₅ from interface 4, the lower (001) face of Si₀.₅Ge₀.₅ under SiO₂", "stack": "HfO₂/SiO₂ on Si₀.₅Ge₀.₅(001)", "series": ["a molecule that takes the H off one passivated site (at H114, a dangling bond on Si, backed by one Ge, one O and one Si) in a stack of HfO₂/SiO₂ on Si₀.₅Ge₀.₅(001), by the molecule", "X–H + HF → X–F + H₂ (X is the site's own atom), at the dangling bond that H114 leaves in a stack of HfO₂/SiO₂ on Si(001), and in stacks of the same bonding, by the channel's share of Ge"], "model": "The clean cell has 289 atoms and is 10.9 × 10.9 Å in the plane. It repeats 16 Å of Si₀.₅Ge₀.₅, 6 Å of amorphous SiO₂, 10 Å of amorphous HfO₂ and 6 Å of amorphous SiO₂, with no vacuum. The cell is a periodic stack of 16 Å of Si₀.₅Ge₀.₅(001), at Si's r²SCAN lattice in the plane, and 10 Å of amorphous HfO₂, of about 9.5 g/cm³, with 6 Å of amorphous SiO₂ between them on each side. The alloy is ordered, and its outermost plane on each face is all Si. The channel's two faces have 24 Si–O and 4 Si–H bonds, and 2 Si–Si between their own atoms. The film has just enough oxygen to close every shell. The learned potentials NEP89 and PET-MAD melted the film and cooled it over about 160 ps, with restraints that kept the faces' chosen bonds, the layers and a small dipole, and kept it from crystallising. It was chosen from several such quenches for a clean gap and a weak field in the channel, in r²SCAN, as HfO₂/SiO₂ on Si(001), whose elements were then changed. r²SCAN made and undid 12 defects in it, to let it settle, and relaxed its atoms and its period. A real interface has many local structures, and this is only one model.", "method": "Plane-wave PAW DFT in our DFT code, with waves that fade out about a cutoff of 510 eV and end at 561, the one k-point (¼, ¼, ¼) and 0.01 eV of Gaussian smearing. A model of springs sketched routes for this step, with its possible partners and the sides from which they meet. A learned potential followed those, and proposed 4 routes. The meta-GGA r²SCAN took a single point at each one's top, and relaxed the ends of each, with all atoms free in a fixed lattice. It ran a climbing-image nudged elastic band of five inner images on 2 of them, and the one with about the lowest top is given, with a preference for the named bonds and for low ends. The screened hybrid HSE06 then relaxed that route's ends and band again. The values in the double range-separated hybrid HISS are single points on HSE06's structures. The values in r²SCAN+rVV10 and the GGA RPBE are single points on r²SCAN's structures. The periodic images of each stage's fitted dipole are removed by this study's own model of layered dielectrics. Every functional's start, top and end were solved with a search for lower electronic states. This is one step at one site of one model, and another mechanism can be lower. The energies have no vibrations, tunnelling or temperature.", "known_errors": "Against 10 measured activation energies of H₂'s reaction with dangling bonds and of the H's loss, with zero-point terms, HSE06 was 0.35 eV off on average (16% of their size). That missed our marks, but beat predicting no change between like cases. The others' mean misses were: HISS 0.36 eV (17%), r²SCAN 0.39 eV (18%). At the Si and Ge of a channel, its barriers counted from H₂ in the gas were on average 0.33 eV too low (21%), and its energies to free an H atom 0.48 eV too high (18%). Some of the measured barriers count from H₂ dissolved in the oxide, which could move that first error by 0.1 eV (6%) either way. Those are all in Si, SiGe, SiC or SiO₂, and no other material's, passivant's or step's energy was checked. In 162 cases drawn at random, a wider search from another seed found a top over 0.1 eV lower in r²SCAN for 11, by up to 1.05 eV (65% of its barrier). In 124 cases, VASP's r²SCAN barrier on the same structures differed by 0.01 eV on average (0.9%). A site alone was relaxed once from the clean stack's structure, with no search for lower forms. ", "notes": ["In HSE06 the program warned that an end may lie above its minimum, which would make the barrier from it too low."], "conventions": "The reaction energy is the end's less the start's. Each is this route's own local minimum, with the reactants or the products side by side, and their lowest form can lie well under it. Atoms keep their numbers in the clean stack, but for added ones and the site's own H, which follow those, and z runs across the layers. Each near atom is given in one periodic image, so a bond may cross the cell's edge. An IAO charge is an atom's charge in our DFT code's intrinsic atomic orbitals.", "bonds_in_HSE06": {"broken": ["Si4–H290", "F291–H292"], "formed": ["Si4–F291", "Hf266–H290", "H290–H292"]}, "barrier_eV": {"HSE06": 1.69, "HISS": 1.84, "r²SCAN": 1.6, "r²SCAN+rVV10": 1.61, "RPBE": 1.46}, "reverse_barrier_eV": {"HSE06": 2.59, "HISS": 2.78, "r²SCAN": 2.59, "r²SCAN+rVV10": 2.59, "RPBE": 2.36}, "reaction_energy_eV": {"HSE06": -0.9, "HISS": -0.94, "r²SCAN": -0.99, "r²SCAN+rVV10": -0.98, "RPBE": -0.9}, "eV over the neutral passivated site alone and HF in the gas": {"start": {"HSE06": -0.4, "HISS": -0.45, "r²SCAN": -0.57, "r²SCAN+rVV10": -0.73, "RPBE": -0.14}, "top": {"HSE06": 1.29, "HISS": 1.39, "r²SCAN": 1.03, "r²SCAN+rVV10": 0.88, "RPBE": 1.32}, "end": {"HSE06": -1.3, "HISS": -1.39, "r²SCAN": -1.56, "r²SCAN+rVV10": -1.71, "RPBE": -1.04}}, "eV over the neutral passivated site alone and H₂ in the gas": {"start": {"HSE06": 0.78, "HISS": 0.78, "r²SCAN": 0.8, "r²SCAN+rVV10": 0.68, "RPBE": 1.0}, "top": {"HSE06": 2.47, "HISS": 2.62, "r²SCAN": 2.4, "r²SCAN+rVV10": 2.29, "RPBE": 2.46}, "end": {"HSE06": -0.12, "HISS": -0.16, "r²SCAN": -0.19, "r²SCAN+rVV10": -0.3, "RPBE": 0.1}}, "reaction_energy_between_the_separated_parts_eV": {"HSE06": -1.18, "HISS": -1.23, "r²SCAN": -1.37, "r²SCAN+rVV10": -1.41, "RPBE": -1.13}, "agreement_of_the_functionals": {"spread_of_the_barrier": "0.38 eV, or 22% of HSE06's barrier", "all_give_the_reaction_energy_one_sign": true}, "paths": {"HSE06": {"distance_along_it_angstrom": [0.0, 2.6, 3.94, 6.4, 9.42, 11.97, 13.37], "uncorrected_energy_eV": [0.0, 0.06, -0.02, 1.69, -0.57, -0.82, -0.9], "lengths_angstrom": {"Si4–H290": [1.48, 1.48, 1.51, 1.7, 3.74, 4.13, 3.69], "Si4–F291": [3.2, 3.56, 3.71, 1.99, 1.6, 1.6, 1.6], "Hf266–H290": [4.87, 4.74, 4.58, 4.98, 4.36, 2.62, 2.45], "H290–H292": [2.83, 2.34, 1.57, 0.96, 0.74, 0.75, 0.75], "F291–H292": [0.96, 0.94, 0.94, 1.21, 2.17, 2.26, 2.92]}}, "r²SCAN": {"distance_along_it_angstrom": [0.0, 1.83, 3.57, 5.49, 6.95, 9.37, 10.86], "uncorrected_energy_eV": [0.0, 0.29, 1.6, -0.36, -0.67, -0.89, -0.99], "lengths_angstrom": {"Si4–H290": [1.48, 1.51, 1.7, 3.1, 3.74, 4.12, 3.71], "Si4–F291": [3.18, 3.4, 2.02, 1.61, 1.6, 1.6, 1.6], "Hf266–H290": [4.86, 4.77, 4.93, 4.87, 4.32, 2.63, 2.45], "H290–H292": [2.87, 1.53, 0.96, 0.74, 0.74, 0.75, 0.75], "F291–H292": [0.97, 0.94, 1.22, 1.96, 2.18, 2.27, 2.94]}}}, "hydrogen's_vibrations_in_r²SCAN": {"moving_atoms_with_all_others_held": ["H290", "H292"], "harmonic_modes_per_cm": {"start": [653, 741, 805, 954, 2180, 3028], "top": ["877i", 251, 1010, 1099, 1684, 2054], "end": [269, 283, 350, 484, 761, 4252]}, "zero_point_energy_to_add_eV": {"barrier": {"H": -0.14, "D": -0.099}, "reverse_barrier": {"H": -0.019, "D": -0.013}, "reaction_energy": {"H": -0.122, "D": -0.086}}}, "rates": {"about": "Estimates as (kT/h) exp(−barrier/kT), with any zero-point term above, and with no entropy or tunnelling. They are for atoms that already lie as at that end, so the supply of a reactant isn't in them. A barrier under 0.15 eV has none, nor has a path with no top between its ends, or an end that is held or that lies over a dip. The isotope ratio is from the harmonic partition functions of the modes above. An error of 0.1 eV is a factor of 18 at 125 °C, and of 6 at 400 °C.", "forward at 125 °C": {"log10_per_second": {"HSE06": -6.7, "HISS": -8.6, "r²SCAN": -5.6, "r²SCAN+rVV10": -5.7, "RPBE": -3.8}, "spread_in_decades": 4.8, "rate_over_that_with_D_for_every_moving_H": 3.3}, "forward at 400 °C": {"log10_per_second": {"HSE06": 1.5, "HISS": 0.4, "r²SCAN": 2.2, "r²SCAN+rVV10": 2.1, "RPBE": 3.3}, "spread_in_decades": 2.9, "rate_over_that_with_D_for_every_moving_H": 2.2}, "reverse at 125 °C": {"log10_per_second": {"HSE06": -19.6, "HISS": -22.0, "r²SCAN": -19.6, "r²SCAN+rVV10": -19.6, "RPBE": -16.7}, "spread_in_decades": 5.3, "rate_over_that_with_D_for_every_moving_H": 2.0}, "reverse at 400 °C": {"log10_per_second": {"HSE06": -6.1, "HISS": -7.5, "r²SCAN": -6.1, "r²SCAN+rVV10": -6.1, "RPBE": -4.4}, "spread_in_decades": 3.1, "rate_over_that_with_D_for_every_moving_H": 1.9}}, "electrons_in_HSE06": {"gap of Si₀.₅Ge₀.₅, eV": 0.74, "start": {"iao_charges": {"H290": -0.1, "F291": -0.54, "H292": 0.45, "Si4": 0.71}}, "top": {"iao_charges": {"H290": -0.12, "F291": -0.55, "H292": 0.3, "Si4": 0.96}}, "end": {"iao_charges": {"H290": 0.05, "F291": -0.54, "H292": 0.02, "Si4": 1.16}}}, "ends_in_HSE06": {"start": [{"atom": "H290", "bonds_angstrom": {"Si4": 1.48}}, {"atom": "F291", "bonds_angstrom": {"H292": 0.961}}, {"atom": "H292", "bonds_angstrom": {"F291": 0.961}}, {"atom": "Si4", "bonds_angstrom": {"H290": 1.48, "O110": 1.642, "Si10": 2.327, "Ge15": 2.362}, "bond_angles_degrees": [103.3, 104.3, 109.4, 110.2, 113.2, 115.7]}], "end": [{"atom": "H290", "bonds_angstrom": {"H292": 0.755, "Hf266": 2.451}, "bond_angles_degrees": [83.2]}, {"atom": "F291", "bonds_angstrom": {"Si4": 1.6}}, {"atom": "H292", "bonds_angstrom": {"H290": 0.755}}, {"atom": "Si4", "bonds_angstrom": {"F291": 1.6, "O110": 1.619, "Si10": 2.321, "Ge15": 2.362}, "bond_angles_degrees": [104.5, 104.9, 106.6, 111.8, 113.4, 114.7]}]}, "near_atoms_in_HSE06_angstrom": {"start": {"H292": [-1.97, -0.73, -1.23], "H290": [0.24, -0.21, 0.46], "F291": [-1.68, 0.18, -1.16], "Si4": [-0.46, -0.75, 1.65], "O110": [-1.58, -1.85, 1.2], "O152": [0.61, 2.66, -1.17], "O115": [2.54, 1.87, 0.38], "Si185": [2.21, 2.33, -1.12], "Si10": [-1.69, 0.79, 2.89], "O199": [2.67, 1.16, -2.14], "Ge15": [1.07, -1.98, 2.96], "O155": [-2.22, -2.14, -1.85], "Si3": [-2.54, -3.11, 1.64], "O194": [-2.12, 3.61, -1.36], "O111": [-3.74, 2.33, 0.21], "Hf266": [-1.54, -1.83, -3.77], "O192": [0.9, -2.2, -3.93], "O267": [-1.36, 2.2, -3.84], "O187": [-2.43, 0.04, -4.02], "O134": [1.86, 0.16, -4.36], "Si203": [-3.17, -3.34, -1.23], "O232": [-3.73, 1.91, -2.42], "O113": [-2.73, -3.89, 0.22], "Si211": [2.81, 1.35, -3.76], "Si243": [-3.65, 3.03, -1.25], "Si224": [-2.87, 1.57, -3.7], "Ge19": [-2.98, -0.66, 4.28], "Si166": [2.11, -1.38, -4.74], "O180": [-4.68, -2.82, -0.94], "O219": [-1.18, -1.3, -5.78]}, "top, those over 0.1 Å from the start": {"H292": [0.0, 0.0, 0.0], "H290": [0.7, -0.44, 0.49], "F291": [-1.17, 0.3, -0.05], "Si4": [-0.59, -0.69, 1.57], "Ge15": [1.01, -1.93, 2.89]}, "end, those over 0.1 Å from the start": {"H292": [0.0, -0.19, -2.58], "H290": [-0.4, -0.44, -1.99], "F291": [0.09, -0.18, 0.34]}}, "other_routes_in_r²SCAN": ["Its top lies 0.62 eV under the given one's, and in it O155–H292 also breaks, F291–H292 doesn't change as named and Si4–F291 doesn't change as named."], "run_times": ["r²SCAN relaxation in our DFT code (289 atoms): 192 s on 16 vCPUs (AMD EPYC).", "r²SCAN single point with a search for lower states in our DFT code, 5 runs (289 to 291 atoms): 293 to 672 s each on 32 vCPUs (AMD EPYC, Intel Xeon).", "sketches of the reaction's routes from a model of springs: 5 s on 2 vCPUs (Intel Xeon).", "searches for saddles and their ends with a learned potential, and not DFT (291 atoms): 140 s on one shared H100.", "r²SCAN single point in our DFT code, 4 runs (291 atoms): 88 to 326 s each on 16 vCPUs (AMD EPYC, Intel Xeon).", "r²SCAN relaxation of a reaction's end in our DFT code, 9 runs (289 to 291 atoms): 314 to 1,314 s each on 16 vCPUs (AMD EPYC, Intel Xeon).", "r²SCAN elastic band in our DFT code, 2 runs (291 atoms): 2,404 to 3,147 s each on 32 vCPUs (Intel Xeon).", "HSE06 relaxation in our DFT code (289 atoms): 46 s on one H200.", "HSE06 single point with a search for lower states in our DFT code (289 atoms): 80 s on one H200.", "HSE06 relaxation of a reaction's end in our DFT code, 2 runs (291 atoms): 766 to 1,107 s each on 32 vCPUs (AMD EPYC 9755).", "HSE06 elastic band in our DFT code (291 atoms): 331 s on one H100.", "HSE06 single point with a search for lower states in our DFT code, 4 runs (289 to 291 atoms): 86 s each on one H100.", "HSE06 relaxation of a reaction's end in our DFT code (289 atoms): 23 s on one H100.", "HISS single point with a search for lower states in our DFT code, 4 runs (289 to 291 atoms): 102 to 134 s each on one H100.", "HISS single point with a search for lower states in our DFT code (289 atoms): 98 s on one H200.", "RPBE single point with a search for lower states in our DFT code, 5 runs (289 to 291 atoms): 149 to 328 s each on 32 vCPUs (AMD EPYC, Intel Xeon).", "r²SCAN+rVV10 single point with a search for lower states in our DFT code, 5 runs (289 to 291 atoms): 162 to 359 s each on 32 vCPUs (AMD EPYC, Intel Xeon).", "r²SCAN displacements of hydrogen in our DFT code, 3 runs (291 atoms): 1,529 to 2,600 s each on 16 vCPUs (Intel Xeon)."]}